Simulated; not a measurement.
{"formula": "Gd3RhAu2In3", "space_group": "P-62m", "property": "relaxed structure and formation energy", "method": {"name": "r²SCAN", "program": "our DFT code", "known_error": "On alloys and other crystals with few anions or none in our tests, it missed measured formation enthalpies by 0.05 eV per atom and volumes by 1.5% on average. Its competing phases and elements may have used any of our builds. Put on one zero, their energies agreed within 0.13 meV per atom in nine of ten, but about one magnetic run in fifty ended in another state."}, "notes": ["A learned potential took the relaxation's first steps, and DFT finished it. No distortion of lower symmetry was looked for, except any that an order of spins or orbitals brings, so the crystal may be unstable against one.", "The values with spin–orbit coupling rest on a further run, with no atom moved and the spins started along c. All the others leave it out. In our tests on six compounds, our DFT code and VASP differed by 0.01 eV per atom on average in the coupling's effect on the formation energy.", "The hull is built from a list of measured and predicted phases of these elements, in the same method. Most of those were relaxed by a learned potential and then loosely by DFT, which in a few left the potential's cell as it was.", "In our tests the cohesive energies of 22 transition metals missed by 0.4 eV per atom on average, and a compound carries its elements' errors in proportion.", "The states at the Fermi level are averaged over about 0.1 eV.", "Our list of phases has no other structure of this formula, so none was compared.", "A non-collinear magnetic order, of which none was calculated, may be lower.", "r²SCAN can choose the wrong magnetic order in a metal."], "values": {"formation_energy_eV_per_atom": -0.835, "energy_above_hull_meV_per_atom": 0, "cohesive_energy_eV_per_atom": 4.34, "band_gap_eV": 0.0, "states_at_fermi_level_per_eV_per_atom": 0.56, "unenhanced_sommerfeld_coefficient_mJ_per_K2_per_mol_of_atoms": 1.32, "density_g_per_cm3": 10.68, "volume_Å3_per_atom": 22.68, "magnetic_order": "antiferromagnetic", "kind_of_order_is_decided_in_this_method": true, "net_moment_μB_per_formula_unit": 0.0, "formation_energy_with_spin_orbit_eV_per_atom": -0.856, "band_gap_with_spin_orbit_eV": 0.0, "states_at_fermi_level_with_spin_orbit_per_eV_per_atom": 0.56, "dimensions_of_bonding": 3, "is_polar": false, "nearest_neighbours_Å": {"Rh–In": 2.76, "Au–In": 2.95, "Gd–Au": 3.07}, "neighbours": {"Gd": "4 Au at 3.07 Å, 1 Rh at 3.11 Å and 6 In (2 at 3.33 and 4 at 3.36 Å)", "Rh": "6 In at 2.76 Å and 3 Gd at 3.11 Å", "Au": "3 In at 2.95 Å and 6 Gd at 3.07 Å", "In": "2 Rh at 2.76 Å, 2 Au at 2.95 Å, 6 Gd (2 at 3.33 and 4 at 3.36 Å) and 2 In at 3.34 Å"}, "shortest_distances_of_other_pairs_Å": {"Gd–Gd": 3.96, "Rh–Rh": 3.96, "Au–Au": 3.96}, "lowest_mixture_of_other_formulas": [{"formula": "GdAuIn", "space_group": "P-62m", "share_of_atoms": 0.667, "formation_energy_eV_per_atom": -0.821, "structure_is_from": "the Materials Project"}, {"formula": "GdRhIn", "space_group": "Pnma", "share_of_atoms": 0.333, "formation_energy_eV_per_atom": -0.802, "structure_is_by_analogy": true}], "energy_above_that_mixture_meV_per_atom": -21}, "structure": {"cell": {"a": 7.714, "c": 3.961}, "sites": [["Gd", "3f", 0.4026, 0, 0], ["Rh", "1a", 0, 0, 0], ["Au", "2d", "1/3", "2/3", 0.5], ["In", "3g", 0.7503, 0, 0.5]], "relaxed_in": "r²SCAN", "before_relaxation": {"source": "a calculated one from the Open Quantum Materials Database", "space_group": "P-62m", "cell": {"a": 7.796, "c": 3.923}, "sites": [["Gd", "3f", 0.4014, 0, 0], ["Rh", "1a", 0, 0, 0], ["Au", "2d", "1/3", "2/3", 0.5], ["In", "3g", 0.7478, 0, 0.5]]}}, "notes_on_the_results": {"notes": ["The formation energy is relative to ferromagnetic hcp Gd, fcc Rh, fcc Au and tetragonal In.", "The GdRhIn in the mixture lies 9 meV per atom below a measured form, which is in space group P-62m (COD 1523608).", "The relaxed crystal is itself among the listed phases, one from OQMD."]}, "run_times": {"relaxation_and_ground_state": ["The learned potential PET-OMat, first guess at the structure, which DFT may not use (9 atoms): 11 s on 4 vCPUs (AMD EPYC).", "Our DFT code, r²SCAN single point, 6 runs (9 atoms, spin-polarised): from 11 s (54 k-points) to 18 s (225 k-points, light settings) on 4 vCPUs (AMD EPYC), summing to 85 s.", "Our DFT code, r²SCAN single point, 9 runs (spin-polarised): from 22 s (9 atoms, 637 k-points) to 2.3 min (18 atoms, 384 k-points) on 16 vCPUs (Intel Xeon), summing to 9.0 min.", "Our DFT code, r²SCAN relaxation, 3 runs (spin-polarised): from 24 s (9 atoms, 225 k-points, 5 steps) to 3.1 min (18 atoms, 384 k-points, 4 steps) on 16 vCPUs (Intel Xeon), summing to 4.9 min.", "Our DFT code, r²SCAN single point with band energies (18 atoms, 384 k-points, bands at 102 k-points, spin-polarised): 3.8 min on 16 vCPUs (Intel Xeon).", "Our DFT code, r²SCAN single point with density of states (18 atoms, 48 k-points, 384-point k-mesh for the density of states, spin-polarised): 2.9 min on 16 vCPUs (Intel Xeon).", "Our DFT code, r²SCAN+SOC single point with density of states (18 atoms, 48 k-points, 384-point k-mesh for the density of states): 2.5 min on 16 vCPUs (Intel Xeon).", "Together these used 6.2 vCPU-hours."]}}